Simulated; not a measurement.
{"formula": "La5PdIn2", "space_group": "Pbam", "property": "relaxed structure and formation energy", "method": {"name": "r²SCAN", "program": "dft", "known_error": "On alloys and other crystals with few anions or none in our tests, it missed measured formation enthalpies by 0.05 eV per atom and volumes by 1.5% on average. Its competing phases and elements may have used any of our builds. Put on one zero, their energies agreed within 0.13 meV per atom in nine of ten, but about one magnetic run in fifty ended in another state."}, "notes": ["The hull is built from a list of measured and predicted phases of these elements, in the same method. Most of those were relaxed by a learned potential and then loosely by DFT, which in a few left the potential's cell as it was.", "In our tests the cohesive energies of 22 transition metals missed by 0.4 eV per atom on average, and a compound carries its elements' errors in proportion.", "The states at the Fermi level are averaged over about 0.1 eV.", "A label such as La1 counts that element's sites, in the structure's order.", "The formation energy is relative to double hcp La, fcc Pd (ferromagnetic in r²SCAN, unlike the real metal; the moments lower that metal by about 10 meV per Pd atom) and tetragonal In.", "Our list of phases has no other structure of this formula, so none was compared."], "structure": {"cell": {"a": 7.528, "b": 13.227, "c": 5.138}, "sites": [["La", "2a", 0, 0, 0], ["La", "4g", 0.1209, 0.2904, 0], ["La", "4h", 0.1778, 0.5808, 0.5], ["Pd", "2c", 0, 0.5, 0], ["In", "4h", 0.1042, 0.8402, 0.5]], "relaxed_in": "r²SCAN", "before_relaxation": {"source": "a calculated one from the Alexandria database", "space_group": "Pbam", "cell": {"a": 7.133, "b": 13.385, "c": 5.246}, "sites": [["La", "2a", 0, 0, 0], ["La", "4g", 0.1111, 0.2863, 0], ["La", "4h", 0.1697, 0.5881, 0.5], ["Pd", "2c", 0, 0.5, 0], ["In", "4h", 0.1222, 0.8458, 0.5]]}}, "values": {"formation_energy_eV_per_atom": -0.552, "energy_above_hull_meV_per_atom": 31, "cohesive_energy_eV_per_atom": 4.12, "band_gap_eV": 0.0, "states_at_fermi_level_per_eV_per_atom": 0.94, "unenhanced_sommerfeld_coefficient_mJ_per_K2_per_mol_of_atoms": 2.22, "density_g_per_cm3": 6.69, "volume_Å3_per_atom": 31.98, "magnetic_order": "none", "dimensions_of_bonding": 3, "is_polar": false, "nearest_neighbours_Å": {"La–Pd": 2.92, "La–In": 3.36}, "neighbours": {"La1": "4 In at 3.42 Å, 8 La (4 at 3.69, 2 at 3.95 and 2 at 3.98 Å) and 2 Pd at 3.76 Å", "La2": "1 Pd at 2.92 Å, 4 In (2 at 3.36 and 2 at 3.53 Å) and 8 La at 3.82 to 4.07 Å", "La3": "2 Pd at 3.09 Å, 3 In (1 at 3.38, 1 at 3.47 and 1 at 3.58 Å) and 5 La (1 at 3.43, 2 at 3.69 and 2 at 3.82 Å)", "Pd": "8 La (2 at 2.92, 4 at 3.09 and 2 at 3.76 Å) [distorted cube]", "In": "9 La at 3.36 to 3.58 Å"}, "lowest_mixture_of_other_formulas": [{"formula": "La5In3", "space_group": "I4/mcm", "share_of_atoms": 0.5, "formation_energy_eV_per_atom": -0.547, "structure_is_by_analogy": true}, {"formula": "LaPd", "space_group": "Cmcm", "share_of_atoms": 0.25, "formation_energy_eV_per_atom": -0.844, "structure_is_from": "the Materials Project"}, {"formula": "La3In", "space_group": "P6_3/mmc", "share_of_atoms": 0.25, "formation_energy_eV_per_atom": -0.392, "structure_is_by_analogy": true}], "energy_above_that_mixture_meV_per_atom": 31}, "notes_on_the_results": {"notes": ["DFT reaches this structure both by itself and after a learned potential has taken the relaxation's first steps. No distortion of lower symmetry was looked for, except any that an order of spins or orbitals brings, so the crystal may be unstable against one.", "The La₃In in the mixture lies 6 meV per atom below a measured form, which is in space group Pm-3m (COD 1538828).", "No lower state came from starting with parallel or opposed spins."]}, "run_times": {"relaxation_and_ground_state": ["The learned potential PET-MAD, first guess at the structure, which DFT may not use (16 atoms): 15 s on 4 vCPUs (Intel Xeon).", "r²SCAN single point, 3 runs (16 atoms): from 20 s (60 k-points, light settings) to 1.8 min (24 k-points, spin-polarised) on 4 vCPUs (AMD EPYC), summing to 2.9 min.", "r²SCAN single point, 12 runs (16 atoms): from 17 s to 62 s (both of those: 60 k-points, spin-polarised, light settings) on 16 vCPUs, summing to 5.3 min.", "r²SCAN relaxation, 4 runs (16 atoms): from 11 s (36 k-points, 3 steps) to 45 s (80 k-points, 9 steps) on 16 vCPUs (AMD EPYC), summing to 1.9 min.", "r²SCAN single point with band energies (16 atoms, 108 k-points, bands at 118 k-points): 53 s on 16 vCPUs (AMD EPYC).", "Together these used 2.4 vCPU-hours."]}}